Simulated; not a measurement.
{"formula": "Cs3Pb2PaTe6", "space_group": "C2/m", "property": "Bader charges", "method": {"name": "r²SCAN+rVV10, with Bader's analysis of the density", "program": "our DFT code", "known_error": "In our tests on over 100 crystals, our DFT code's and VASP's mean charges of an element differed by 0.01 e in the median, and by about 0.3 e at most, in perchlorates, where our DFT code's match a calculation with all the electrons."}, "notes": ["A Bader charge is not an oxidation state: in a salt it's usually smaller, and in an alloy it also counts how the atoms share the space.", "Our own script averages the atoms' charges, and gives any maximum of the density on a bond between two like atoms of a non-metal or metalloid to those atoms.", "The values leave out spin–orbit coupling.", "The remaining notes are on the crystal's structure and ground state.", "Few compounds of Pa have been made, so a missing competing phase is likelier than usual.", "Without spin–orbit coupling, the gap in r²SCAN+rVV10 of a compound of Pb, Bi or Po can be far wider than the real one, as it is in PbTe and Bi₂Te₃.", "With spin–orbit coupling a gap in r²SCAN+rVV10 is usually too narrow, so it needn't be nearer the real one than the gap without."], "values": {"mean_charges_e": {"Cs": 0.76, "Pb": 0.8, "Pa": 1.94, "Te": -0.97}, "mean_basin_volumes_Å3": {"Cs": 40.8, "Pb": 28.4, "Pa": 22.6, "Te": 48.4}}, "structure": {"cell": {"a": 8.096, "b": 13.961, "c": 9.125, "beta": 106.93}, "sites": [["Cs", "2a", 0, 0, 0], ["Cs", "4g", 0, 0.3225, 0], ["Pb", "4h", 0, 0.1648, 0.5], ["Pa", "2d", 0, 0.5, 0.5], ["Te", "4i", 0.2567, 0, 0.6978], ["Te", "8j", 0.2188, 0.3444, 0.6919]], "relaxed_in": "r²SCAN+rVV10", "starting_structure": "a calculated one from the Alexandria database"}, "ground_state": {"method": "r²SCAN+rVV10", "program": "our DFT code", "energy_above_hull_meV_per_atom": 0, "magnetic_order": "none"}, "run_times": {"this_property": ["Our DFT code, r²SCAN+rVV10 single point with Bader charges (12 atoms, 100 k-points): 15 s on 16 vCPUs (AMD EPYC)."]}}